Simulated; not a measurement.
{"formula": "La8Au2C", "space_group": "C2/m", "property": "a calculation that gave no result", "of": {"calculation": "the analysis of the Fermi level"}, "method": {"name": "the analysis of the Fermi level, for the crystal as relaxed in r²SCAN", "program": "dft"}, "notes": ["The remaining notes are on the crystal's structure and ground state.", "r²SCAN can give a metal moments that are too large, or that the real one lacks, and can choose the wrong order."], "structure": {"cell": {"a": 19.222, "b": 3.954, "c": 9.366, "beta": 94.43}, "sites": [["La", "4i", 0.0924, 0, 0.528], ["La", "4i", 0.1346, 0, 0.9863], ["La", "4i", 0.2824, 0, 0.6651], ["La", "4i", 0.4835, 0, 0.8072], ["Au", "4i", 0.3329, 0, 0.2588], ["C", "2a", 0, 0, 0]], "relaxed_in": "r²SCAN", "starting_structure": "a calculated one from the Alexandria database"}, "ground_state": {"method": "r²SCAN", "program": "dft", "energy_above_hull_meV_per_atom": 42, "magnetic_order": "antiferromagnetic"}, "notes_on_the_results": {"notes": ["The DFT code has no result, since this run didn't finish."]}, "run_times": {"this_calculation": ["r²SCAN single point with density of states, 2 runs (22 atoms, 9×9×9 k-mesh, 17×17×17 k-mesh for the density of states, spin-polarised): 50 to 81 min each on 32 vCPUs (AMD EPYC).", "r²SCAN single point with density of states, out of memory (22 atoms, 14×14×14 k-mesh, 17×17×17 k-mesh for the density of states, spin-polarised): 25 s on 16 vCPUs (AMD EPYC).", "Together these used 70 vCPU-hours."]}}